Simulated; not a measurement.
{"formula": "Ba3Zn2Ge3", "space_group": "Cmcm", "property": "orbital make-up of the electronic states", "method": {"name": "r²SCAN, with Löwdin's projections of the states", "program": "our DFT code", "known_error": "In our tests on 61 crystals, our DFT code and VASP agreed within 0.05 eV on a centre and 1 point on a share nine times in ten, but another choice of orbitals often changes a share by 10 to 60% of itself, and typically moves a centre by 0.1 eV, or by 0.3 for an early metal's d and 0.7 for a metal's p."}, "notes": ["Our DFT code projects the states on free atoms' orbitals, made orthogonal by Löwdin's method, and our own script averages over energy, so counts and shares are approximate.", "A shell's centre is the mean energy of the middle 80% of its filled states, over all its element's atoms, and its marks are the means around their 10% and 90% points. Its count includes its share of the bonds, so a formally empty shell has one too.", "In our tests against measurement (in arXiv:1505.05245 and arXiv:2007.11150), r²SCAN put the d states of Zn and Cd 1.6 to 3.2 eV too high.", "Energies are from the Fermi level, and states are counted down to −17 eV. A shell may have gaps between its marks, so its centre is a mean and needn't be a level. Weight in a distant band can pull a mark far out, and the centre too.", "Densities of states are of both spins, and are converged to about 5%, except beside narrow peaks and in dips. Those at the Fermi level are averaged over about 0.1 eV, so beside a steep edge they take in its tail.", "The rest of the states lies in shells that aren't named, such as most elements' outer s, or in no orbital, as between the atoms. Most metals' empty p shells aren't projected on, so their neighbours' counts and shares take in part of that weight.", "The empty d shell of Ba is projected on for the shares, and not for the counts.", "The d shell of Ba is wide enough to take in part of the neighbours' states, so its weight at the Fermi level can be too high.", "These states are calculated without spin–orbit coupling, which would split Ba 5p."], "caution": "The crystal's structure or ground state is in some doubt; see the notes after the results.", "structure": {"cell": {"a": 4.998, "b": 11.104, "c": 15.719}, "sites": [["Ba", "4c", 0, 0.1032, 0.25], ["Ba", "8f", 0, 0.3966, 0.1081], ["Zn", "8f", 0, 0.2942, 0.5941], ["Ge", "4c", 0, 0.7954, 0.25], ["Ge", "8f", 0, 0.1116, 0.0298]], "relaxed_in": "r²SCAN", "starting_structure": "a guess, made by putting other elements into a known structure and scaling its cell"}, "values": {"filled_shells": {"Ba 5p": {"electrons_per_atom": 6.0, "centre_eV": -14.13, "lower_mark_eV": -14.5, "upper_mark_eV": -13.5}, "Zn 3d": {"electrons_per_atom": 10.0, "centre_eV": -7.6, "lower_mark_eV": -7.9, "upper_mark_eV": -7.3}, "Ge 4s": {"electrons_per_atom": 1.7, "centre_eV": -8.27, "lower_mark_eV": -9.9, "upper_mark_eV": -5.1}, "Ge 4p": {"electrons_per_atom": 3.9, "centre_eV": -2.14, "lower_mark_eV": -5.9, "upper_mark_eV": -0.8}}, "states_at_the_fermi_level_per_eV_per_atom": 0.022, "mean_states_per_eV_per_atom_in_ranges_from_the_fermi_level": {"−1.5 to 0 eV": 0.47, "−0.3 to 0 eV": 0.016, "0 to 0.3 eV": 0.082, "0 to 1.5 eV": 0.6}, "shares_at_the_fermi_level_percent": {"Ba 5d": 40, "Ge 4p": 30, "Ge 4s": 7, "the rest": 23}, "states_at_the_fermi_level_per_eV_per_atom_of_its_element": {"Ba 5d": 0.024, "Zn 3d": 0.0, "Ge 4s": 0.004, "Ge 4p": 0.018}}, "ground_state": {"method": "r²SCAN", "program": "our DFT code", "energy_above_hull_meV_per_atom": 83, "magnetic_order": "none"}, "notes_on_the_results": {"notes": ["Within 1.5 eV of the Fermi level the density of states, per eV and atom and averaged over about 0.1 eV, is highest (0.96) at +1.30 eV. Within 1.5 eV of the Fermi level it is lowest (0.014) at −0.10 eV.", "The remaining notes are on the crystal's structure and ground state.", "The crystal's relaxation moved far from the starting structure."]}, "run_times": {"this_property": ["Our DFT code, r²SCAN single point with density of states, 2 runs (16 atoms, 192 k-points, 1,125-point k-mesh for the density of states): 95 s to 2.2 min each on 16 vCPUs (Intel Xeon).", "Of these, the runs added for the analysis of the shells (methods run: r²SCAN) used 35 vCPU-minutes.", "Of these, the runs added for the analysis of the Fermi level (methods run: r²SCAN) used 25 vCPU-minutes.", "A calculation may also rest on runs that weren't added for it."]}}